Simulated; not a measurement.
{"material": "PbZrO₃/LaSc₀.₂₅Lu₀.₇₅O₃ on LaSc₀.₂₅Lu₀.₇₅O₃(001)", "family": "junctions of perovskite oxides", "design": {"substrate": "LaSc0.25Lu0.75O3", "face": "001", "first": "PbZrO3", "second": "LaSc0.25Lu0.75O3"}, "junction": "PbZrO₃/LaSc₀.₂₅Lu₀.₇₅O₃ on LaSc₀.₂₅Lu₀.₇₅O₃(001)", "structure": "perovskite", "substrate": "LaSc₀.₂₅Lu₀.₇₅O₃", "face": "(001)", "method": {"program": "dft", "version": "0.2.0 for most permittivities and relaxations of superlattices", "settings": "PAW at 520 eV. Each layer is relaxed in r²SCAN as a strained bulk crystal. Its band edges are those of a dielectric-dependent hybrid, which is PBE0 with its share of exact exchange set once to the inverse of the layer's electronic permittivity in r²SCAN. r²SCAN adds the shifts from a finer k-mesh and from spin–orbit coupling. The potentials at the atoms of an r²SCAN superlattice line up the two layers, whose middles are held while the interfaces relax, and the barriers are the mean of its two interfaces'."}, "check_against_measurements": {"summary": "The barrier for holes was compared with five measured junctions (Schafranek et al., 2011; Treske et al., 2015; Baniecki et al., 2017; Kim et al., 2019; Hoffmann et al., 2026), which are too few for a verdict. Two of the five are photoemission values that their authors think 0.3 and 0.4 eV too small, and two more junctions were left out since laboratories disagree. Its mean error was 0.58 eV in a value, more than the measured values' mean size of 0.34 eV, and 0.43 eV in a change between two junctions, which beats predicting no change (0.73 eV) only through one of the five. Two barriers calculated as 1.1 eV were measured as 0.16 and 0.30 eV, and one calculated as −0.54 eV as 0.15 eV. HSE06, which hadn't been chosen beforehand, did better on the same five, with 0.37 eV in a value and 0.16 eV in a change. The barrier for electrons did worse than predicting no change, with a mean error of 1.2 eV on six junctions, whose values were derived from valence offsets and gaps, or from tunnelling fits that their authors call underestimates (Kim et al., 2017 and 2019; Cho et al., 2021). Alloys and the gaps are unchecked.", "properties": {"barrier for holes": {"bar": "missed, with too few cases, an error in a change of 0.43 eV, against a bar of 0.35 and 0.73 for predicting no change, and an error in a value of 0.58 eV, against a bar of 0.17", "least_change_taken_as_resolved": "0.75 eV"}}, "failed": {"barrier for electrons": "an error in a change of 0.83 eV, against a bar of 0.13 and 0.27 for predicting no change"}}, "warnings": "An alloy is one small ordered cell, the interfaces are undoped, and the atoms don't vibrate. Whether a layer could be grown, or would relax its strain, separate or take another structure, is untested. Each bulk layer keeps a centre of inversion, so a ferroelectric is calculated unpolarised. The superlattice's free planes can polarise. In five junctions with a titanate, barring their moves in the plane changed the r²SCAN line-up by up to 0.05 eV. Relaxed in the DFT code's r²SCAN, eleven alloys' lattice constants lay from 0.1% below to 0.8% above the interpolated ones, so an alloy's strains can be out by that much. Two B cations in equal amounts are in rock-salt order, whose gap may be far from a random alloy's. The layers share an AO plane at one interface and a BO₂ plane at the other, and the barriers are the mean of the two. Those planes leave no charge even where the cations' valences differ, so any electron gas is left out.", "definitions": "The barrier for electrons is the second layer's conduction edge less the first's, and that for holes is the first's valence edge less the second's. Of the four methods, the last is the result, and the only one that the check against measurements speaks of. The substrate only sets the lattice in the plane. Strain is positive under tension, against a lattice that in an alloy is interpolated linearly between calculated ones.", "barriers_from_the_first_layer_into_the_second_eV": {"r²SCAN": {"electrons": 1.465, "holes": -0.144}, "HSE06": {"electrons": 2.02, "holes": 0.407}, "dielectric-dependent hybrid": {"electrons": 2.156, "holes": 0.629}, "that hybrid with spin–orbit coupling": {"electrons": 2.505, "holes": 0.418}}, "calculated_alignment": "straddling (type I)", "layers": [{"material": "PbZrO₃", "is_an_ordered_model_of_an_alloy": false, "strains_along_the_cell_vectors_in_the_plane_percent": [0.39, 0.39], "principal_strains_in_the_plane_percent": [0.39, 0.39], "strain_along_the_growth_percent": -0.46, "mean_bonds_A": {"Zr–O": 2.109}, "mean_B_O_B_angles_degrees": {"in the plane": 158.0, "across the plane": 156.9}, "electronic_permittivity_r2scan": 5.92, "share_of_exact_exchange": 0.169, "orbitals_of_the_edges_r2scan": {"valence": {"O 2p": 0.767, "Pb 6s": 0.223, "Pb 6p": 0.006}, "conduction": {"O 2s": 0.136, "O 2p": 0.057, "Zr 4s": 0.011, "Zr 5s": 0.011, "Zr 4d": 0.12, "Pb 6p": 0.664}}, "gap_eV": {"r²SCAN": 3.005, "HSE06": 3.582, "dielectric-dependent hybrid": 3.705, "that hybrid with spin–orbit coupling": 3.372}, "structure_before_relaxing_A": {"symbols": ["O", "O", "O", "O", "O", "O", "O", "O", "O", "O", "O", "O", "Zr", "Zr", "Zr", "Zr", "Pb", "Pb", "Pb", "Pb"], "cell": [[5.869, 0.0, 0.0], [0.0, 5.869, 0.0], [0.0, 0.0, 8.247546]], "positions": [[1.320525, 1.613975, -0.206201], [4.255025, 1.320525, 0.206201], [1.613975, 4.548475, -0.206201], [4.548475, 4.255025, 0.206201], [0.293433, 0.0, 2.061887], [2.641067, 2.9345, 2.061887], [1.320525, 1.613975, 4.329974], [4.255025, 1.320525, 3.917572], [1.613975, 4.548475, 4.329974], [4.548475, 4.255025, 3.917572], [-0.293433, 0.0, 6.18566], [3.227933, 2.9345, 6.18566], [0.0, 0.0, 0.0], [2.9345, 2.9345, 0.0], [0.0, 0.0, 4.123773], [2.9345, 2.9345, 4.123773], [2.9345, 0.0, 2.061887], [0.0, 2.9345, 2.061887], [2.9345, 0.0, 6.18566], [0.0, 2.9345, 6.18566]]}, "structure_after_relaxing_A": {"symbols": ["O", "O", "O", "O", "O", "O", "O", "O", "O", "O", "O", "O", "Zr", "Zr", "Zr", "Zr", "Pb", "Pb", "Pb", "Pb"], "cell": [[5.869, 0.0, 0.0], [0.0, 5.869, 0.0], [0.0, 0.0, 8.228926]], "positions": [[1.297029, 1.635471, 7.903293], [4.231529, 1.299029, 0.325632], [1.637471, 4.569971, 7.903293], [4.571971, 4.233529, 0.325632], [0.419312, 0.040327, 2.057231], [2.515188, 2.974827, 2.057231], [1.297029, 1.635471, 4.440095], [4.231529, 1.299029, 3.788831], [1.637471, 4.569971, 4.440095], [4.571971, 4.233529, 3.788831], [5.449688, -0.040327, 6.171694], [3.353812, 2.894173, 6.171694], [0.0, 0.0, 0.0], [2.9345, 2.9345, 0.0], [-0.0, 0.0, 4.114463], [2.9345, 2.9345, 4.114463], [2.993762, -0.06292, 2.057231], [-0.059262, 2.87158, 2.057231], [2.875238, 0.06292, 6.171694], [0.059262, 2.99742, 6.171694]]}}, {"material": "LaSc₀.₂₅Lu₀.₇₅O₃", "is_an_ordered_model_of_an_alloy": true, "strains_along_the_cell_vectors_in_the_plane_percent": [0.0, 0.0], "principal_strains_in_the_plane_percent": [0.0, 0.0], "strain_along_the_growth_percent": 0.1, "mean_bonds_A": {"Sc–O": 2.132, "Lu–O": 2.203}, "warning": "The spin–orbit shift of a valence edge with Lu 4f in it is r²SCAN's, and is too large. In LaLuO₃ the DFT code gives 0.21 eV in r²SCAN, and 0.04 eV in the hybrid itself.", "mean_B_O_B_angles_degrees": {"in the plane": 144.6, "across the plane": 141.7}, "electronic_permittivity_r2scan": 4.43, "share_of_exact_exchange": 0.225, "orbitals_of_the_edges_r2scan": {"valence": {"O 2p": 0.685, "Lu 5p": 0.007, "Lu 4f": 0.284, "La 5d": 0.015, "La 4f": 0.006}, "conduction": {"O 2p": 0.022, "Sc 3d": 0.286, "Lu 5d": 0.192, "La 5d": 0.104, "La 4f": 0.394}}, "gap_eV": {"r²SCAN": 4.325, "HSE06": 6.008, "dielectric-dependent hybrid": 6.49, "that hybrid with spin–orbit coupling": 6.296}, "structure_before_relaxing_A": {"symbols": ["O", "O", "O", "O", "O", "O", "O", "O", "O", "O", "O", "O", "Sc", "Lu", "Lu", "Lu", "La", "La", "La", "La"], "cell": [[5.869, 0.0, 0.0], [0.0, 5.869, 0.0], [0.0, 0.0, 8.301]], "positions": [[1.320525, 1.613975, -0.2075], [4.255025, 1.320525, 0.2075], [1.613975, 4.548475, -0.2075], [4.548475, 4.255025, 0.2075], [0.293485, 0.0, 2.07525], [2.641015, 2.9345, 2.07525], [1.320525, 1.613975, 4.358], [4.255025, 1.320525, 3.943], [1.613975, 4.548475, 4.358], [4.548475, 4.255025, 3.943], [-0.293485, 0.0, 6.22575], [3.227985, 2.9345, 6.22575], [0.0, 0.0, 0.0], [2.9345, 2.9345, 0.0], [0.0, 0.0, 4.1505], [2.9345, 2.9345, 4.1505], [2.9345, 0.0, 2.07525], [0.0, 2.9345, 2.07525], [2.9345, 0.0, 6.22575], [0.0, 2.9345, 6.22575]]}, "structure_after_relaxing_A": {"symbols": ["O", "O", "O", "O", "O", "O", "O", "O", "O", "O", "O", "O", "Sc", "Lu", "Lu", "Lu", "La", "La", "La", "La"], "cell": [[5.869, 0.0, 0.0], [0.0, 5.869, 0.0], [0.016425, -0.0278, 8.309217]], "positions": [[1.170336, 1.696155, 7.829001], [4.163558, 1.156516, 0.486239], [1.721867, 4.684685, 7.822978], [4.715089, 4.145046, 0.480216], [0.66996, 0.247978, 2.026892], [2.25747, 3.193745, 2.072764], [1.155357, 1.77517, 4.682999], [4.088941, 1.128522, 3.616834], [1.796484, 4.712679, 4.692384], [4.730068, 4.066031, 3.626218], [5.215465, -0.275778, 6.282325], [3.627955, 2.647456, 6.236453], [0.0, -0.0, 0.0], [2.9345, 2.9345, -0.0], [0.008213, -0.0139, 4.154609], [2.942713, 2.9206, 4.154609], [3.010972, -0.256927, 2.042624], [-0.062788, 2.661341, 2.03832], [2.874453, 0.229128, 6.266593], [0.079213, 3.17986, 6.270898]]}}], "superlattice": {"thicknesses_A": {"LaSc₀.₂₅Lu₀.₇₅O₃": 22.9, "PbZrO₃": 26.7}, "atoms_held": [1, 3, 6, 8, 11, 14, 17, 20, 23, 26, 29, 31, 34, 36, 39, 42, 45, 48, 51, 53, 56, 59, 63, 66, 70, 73, 76, 79, 82, 85, 89, 92, 95, 98, 102, 105, 108, 111, 115, 118], "structure_before_relaxing_A": {"symbols": ["O", "O", "O", "O", "O", "O", "O", "O", "O", "O", "O", "O", "O", "O", "O", "O", "O", "O", "O", "O", "O", "O", "O", "O", "O", "O", "O", "O", "O", "O", "O", "O", "O", "Sc", "Sc", "Sc", "Lu", "Lu", "Lu", "Lu", "Lu", "Lu", "Lu", "Lu", "La", "La", "La", "La", "La", "La", "La", "La", "La", "La", "La", "O", "O", "O", "O", "O", "O", "O", "O", "O", "O", "O", "O", "O", "O", "O", "O", "O", "O", "O", "O", "O", "O", "O", "O", "O", "O", "O", "O", "O", "O", "O", "O", "O", "O", "O", "O", "O", "O", "O", "Zr", "Zr", "Zr", "Zr", "Zr", "Zr", "Zr", "Zr", "Zr", "Zr", "Zr", "Zr", "Zr", "Pb", "Pb", "Pb", "Pb", "Pb", "Pb", "Pb", "Pb", "Pb", "Pb", "Pb", "Pb", "Pb"], "cell": [[5.869, 0.0, 0.0], [0.0, 5.869, 0.0], [0.045169, -0.07645, 49.594356]], "positions": [[1.19908, 1.647505, 49.11414], [1.170336, 1.696155, 7.829001], [1.186761, 1.668355, 16.138218], [4.179983, 1.128716, 8.795456], [4.196408, 1.100916, 17.104673], [1.750611, 4.636035, 49.108117], [1.721867, 4.684685, 7.822978], [1.738292, 4.656885, 16.132195], [4.731514, 4.117246, 8.789433], [4.747939, 4.089446, 17.09865], [0.66996, 0.247978, 2.026892], [0.686385, 0.220178, 10.336109], [0.70281, 0.192378, 18.645326], [2.25747, 3.193745, 2.072764], [2.273895, 3.165945, 10.381981], [2.29032, 3.138145, 18.691198], [1.155357, 1.77517, 4.682999], [1.171782, 1.74737, 12.992216], [1.188207, 1.71957, 21.301433], [4.088941, 1.128522, 3.616834], [4.105366, 1.100722, 11.926051], [4.121791, 1.072922, 20.235268], [1.796484, 4.712679, 4.692384], [1.812909, 4.684879, 13.001601], [1.829334, 4.657079, 21.310818], [4.730068, 4.066031, 3.626218], [4.746493, 4.038231, 11.935435], [4.762918, 4.010431, 20.244652], [5.215465, 5.593222, 6.282325], [5.23189, 5.565422, 14.591542], [3.627955, 2.647456, 6.236453], [3.64438, 2.619656, 14.54567], [3.660805, 2.591856, 22.854887], [-0.0, -0.0, -0.0], [0.016425, 5.8412, 8.309217], [0.03285, 5.8134, 16.618434], [2.950925, 2.9067, 8.309217], [2.96735, 2.8789, 16.618434], [0.008213, 5.8551, 4.154609], [0.024638, 5.8273, 12.463826], [0.041063, 5.7995, 20.773043], [2.942713, 2.9206, 4.154609], [2.959138, 2.8928, 12.463826], [2.975563, 2.865, 20.773043], [3.010972, 5.612073, 2.042624], [3.027397, 5.584273, 10.351841], [3.043822, 5.556473, 18.661058], [5.806212, 2.661341, 2.03832], [5.822637, 2.633541, 10.347537], [5.839062, 2.605741, 18.656754], [2.874453, 0.229128, 6.266593], [2.890878, 0.201328, 14.57581], [0.079213, 3.17986, 6.270898], [0.095638, 3.15206, 14.580115], [0.112063, 3.12426, 22.889332], [1.342198, 1.559021, 24.581946], [1.342198, 1.559021, 32.810872], [1.342198, 1.559021, 41.039798], [4.276698, 1.222579, 25.233211], [4.276698, 1.222579, 33.462137], [4.276698, 1.222579, 41.691063], [4.231529, 1.299029, 0.325632], [1.68264, 4.493521, 24.581946], [1.68264, 4.493521, 32.810872], [1.68264, 4.493521, 41.039798], [4.61714, 4.157079, 25.233211], [4.61714, 4.157079, 33.462137], [4.61714, 4.157079, 41.691063], [4.571971, 4.233529, 0.325632], [0.464481, -0.036123, 26.96481], [0.464481, -0.036123, 35.193736], [0.464481, -0.036123, 43.422662], [2.560357, 2.898377, 26.96481], [2.560357, 2.898377, 35.193736], [2.560357, 2.898377, 43.422662], [1.342198, 1.559021, 29.347674], [1.342198, 1.559021, 37.5766], [1.342198, 1.559021, 45.805526], [4.276698, 1.222579, 28.69641], [4.276698, 1.222579, 36.925336], [4.276698, 1.222579, 45.154262], [1.68264, 4.493521, 29.347674], [1.68264, 4.493521, 37.5766], [1.68264, 4.493521, 45.805526], [4.61714, 4.157079, 28.69641], [4.61714, 4.157079, 36.925336], [4.61714, 4.157079, 45.154262], [5.494857, 5.752223, 22.850347], [5.494857, 5.752223, 31.079273], [5.494857, 5.752223, 39.308199], [5.494857, 5.752223, 47.537125], [3.398981, 2.817723, 31.079273], [3.398981, 2.817723, 39.308199], [3.398981, 2.817723, 47.537125], [0.045169, 5.79255, 24.907579], [0.045169, 5.79255, 33.136505], [0.045169, 5.79255, 41.365431], [2.979669, 2.85805, 24.907579], [2.979669, 2.85805, 33.136505], [2.979669, 2.85805, 41.365431], [2.9345, 2.9345, 0.0], [0.045169, 5.79255, 29.022042], [0.045169, 5.79255, 37.250968], [0.045169, 5.79255, 45.479894], [2.979669, 2.85805, 29.022042], [2.979669, 2.85805, 37.250968], [2.979669, 2.85805, 45.479894], [3.038931, 5.72963, 26.96481], [3.038931, 5.72963, 35.193736], [3.038931, 5.72963, 43.422662], [5.854907, 2.79513, 26.96481], [5.854907, 2.79513, 35.193736], [5.854907, 2.79513, 43.422662], [2.920407, -0.01353, 22.850347], [2.920407, -0.01353, 31.079273], [2.920407, -0.01353, 39.308199], [2.920407, -0.01353, 47.537125], [0.104431, 2.92097, 31.079273], [0.104431, 2.92097, 39.308199], [0.104431, 2.92097, 47.537125]]}, "structure_after_relaxing_A": {"symbols": ["O", "O", "O", "O", "O", "O", "O", "O", "O", "O", "O", "O", "O", "O", "O", "O", "O", "O", "O", "O", "O", "O", "O", "O", "O", "O", "O", "O", "O", "O", "O", "O", "O", "Sc", "Sc", "Sc", "Lu", "Lu", "Lu", "Lu", "Lu", "Lu", "Lu", "Lu", "La", "La", "La", "La", "La", "La", "La", "La", "La", "La", "La", "O", "O", "O", "O", "O", "O", "O", "O", "O", "O", "O", "O", "O", "O", "O", "O", "O", "O", "O", "O", "O", "O", "O", "O", "O", "O", "O", "O", "O", "O", "O", "O", "O", "O", "O", "O", "O", "O", "O", "Zr", "Zr", "Zr", "Zr", "Zr", "Zr", "Zr", "Zr", "Zr", "Zr", "Zr", "Zr", "Zr", "Pb", "Pb", "Pb", "Pb", "Pb", "Pb", "Pb", "Pb", "Pb", "Pb", "Pb", "Pb", "Pb"], "cell": [[5.869, 0.0, 0.0], [0.0, 5.869, 0.0], [0.045169, -0.07645, 49.594356]], "positions": [[1.237961, 1.709131, 49.378709], [1.170336, 1.696155, 7.829001], [1.185139, 1.666317, 16.127558], [4.179983, 1.128716, 8.795456], [4.186844, 1.091909, 17.087065], [1.793923, 4.613212, 49.376972], [1.721867, 4.684685, 7.822978], [1.736475, 4.654218, 16.131885], [4.731514, 4.117246, 8.789433], [4.73769, 4.09377, 17.10866], [0.623452, 0.226745, 2.049917], [0.686385, 0.220178, 10.336109], [0.696107, 0.186567, 18.628502], [2.332049, 3.149444, 2.033581], [2.273895, 3.165945, 10.381981], [2.296584, 3.130444, 18.68649], [1.148567, 1.788391, 4.667412], [1.171782, 1.74737, 12.992216], [1.016309, 1.853409, 21.142452], [4.07458, 1.120111, 3.61445], [4.105366, 1.100722, 11.926051], [4.119584, 1.100944, 20.173559], [1.809632, 4.723546, 4.652951], [1.812909, 4.684879, 13.001601], [1.763093, 4.618984, 21.2114], [4.744889, 4.051967, 3.63876], [4.746493, 4.038231, 11.935435], [4.710876, 4.034581, 20.290441], [5.213322, 5.591412, 6.284601], [5.23189, 5.565422, 14.591542], [3.625551, 2.644453, 6.232454], [3.64438, 2.619656, 14.54567], [3.555277, 2.972644, 22.911786], [0.030975, -0.002505, 0.021806], [0.016425, 5.8412, 8.309217], [0.026025, 5.819302, 16.61337], [2.950925, 2.9067, 8.309217], [2.965816, 2.869072, 16.616048], [-0.007157, 5.860516, 4.158327], [0.024638, 5.8273, 12.463826], [0.026695, 5.828189, 20.724947], [2.956093, 2.918318, 4.15688], [2.959138, 2.8928, 12.463826], [2.940811, 2.803092, 20.765151], [2.981708, 5.617864, 2.022369], [3.027397, 5.584273, 10.351841], [3.034592, 5.530041, 18.642169], [5.811934, 2.681245, 2.019001], [5.822637, 2.633541, 10.347537], [5.833524, 2.621658, 18.68271], [2.870796, 0.226276, 6.260537], [2.890878, 0.201328, 14.57581], [0.077942, 3.178654, 6.267429], [0.095638, 3.15206, 14.580115], [0.08554, 3.153291, 22.802452], [1.274073, 1.649159, 24.528148], [1.342198, 1.559021, 32.810872], [1.347984, 1.555386, 41.065354], [4.282394, 1.266216, 25.250423], [4.276698, 1.222579, 33.462137], [4.265852, 1.216904, 41.660367], [4.201203, 1.316569, 0.490208], [1.613896, 4.462625, 24.507251], [1.68264, 4.493521, 32.810872], [1.687282, 4.498102, 41.035025], [4.589227, 4.199408, 25.258758], [4.61714, 4.157079, 33.462137], [4.615756, 4.158171, 41.658372], [4.58046, 4.221863, 0.503997], [0.471592, -0.226868, 26.96208], [0.464481, -0.036123, 35.193736], [0.450511, -0.248507, 43.434256], [2.587599, 3.052257, 26.966138], [2.560357, 2.898377, 35.193736], [2.615427, 3.048692, 43.43442], [1.381504, 1.537656, 29.32865], [1.342198, 1.559021, 37.5766], [1.338763, 1.579947, 45.749158], [4.313872, 1.269055, 28.742948], [4.276698, 1.222579, 36.925336], [4.284771, 1.246971, 45.235368], [1.648528, 4.470307, 29.357426], [1.68264, 4.493521, 37.5766], [1.690758, 4.505598, 45.804703], [4.560354, 4.23051, 28.67827], [4.61714, 4.157079, 36.925336], [4.609756, 4.175272, 45.186542], [5.444698, 5.590421, 22.9122], [5.522135, 5.655367, 31.075703], [5.494857, 5.752223, 39.308199], [5.551181, 5.606242, 47.560209], [3.401944, 2.988102, 31.078603], [3.398981, 2.817723, 39.308199], [3.387124, 3.049493, 47.566965], [0.025728, 5.893968, 24.911469], [0.045169, 5.79255, 33.136505], [0.026571, 5.831172, 41.368478], [2.980389, 2.835156, 24.901052], [2.979669, 2.85805, 33.136505], [2.986152, 2.843316, 41.356319], [2.896403, 2.882493, 0.000457], [0.049482, 5.850922, 29.024086], [0.045169, 5.79255, 37.250968], [0.030669, 5.858284, 45.521919], [2.979075, 2.823705, 29.026864], [2.979669, 2.85805, 37.250968], [2.971811, 2.816285, 45.483815], [3.044926, 5.590806, 27.0039], [3.038931, 5.72963, 35.193736], [2.963321, 5.596238, 43.439043], [5.853974, 3.058865, 26.966037], [5.854907, 2.79513, 35.193736], [5.855207, 3.042828, 43.446699], [2.912447, -0.145277, 22.826882], [2.923286, -0.171954, 31.067132], [2.920407, -0.01353, 39.308199], [2.934097, -0.241042, 47.547302], [0.099257, 3.003597, 31.087808], [0.104431, 2.92097, 39.308199], [0.050669, 3.081191, 47.53942]]}}, "run_times": ["r²SCAN relaxation of a strained layer in the DFT code, 4 runs (20 atoms): 56 to 173 s each on 16 vCPUs (Intel Xeon).", "r²SCAN bands and permittivity of a strained layer in the DFT code, 2 runs (20 atoms): 115 to 314 s each on 16 vCPUs (Intel Xeon).", "r²SCAN, HSE06, dielectric-dependent hybrid and spin–orbit levels of a strained layer in the DFT code, 2 runs (20 atoms): 216 to 479 s each on 16 vCPUs (Intel Xeon).", "r²SCAN relaxation of the superlattice (120 atoms): 383 s on 16 vCPUs (Intel Xeon)."]}